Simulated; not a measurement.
{"formula": "Y4Ru3Ag", "space_group": "P4/mmm", "property": "electric field gradients and quadrupole couplings", "method": {"name": "r²SCAN", "program": "dft", "known_error": "In our tests on 74 crystals, 83 quadrupole couplings of various elements lay typically 10% from the measured ones, and within 25% four times in five, though small ones can be far off."}, "notes": ["The gradients are for atoms at rest. Vzz is the tensor's principal value of largest size. A coupling is the size of eQVzz/h, for the isotope's tabulated quadrupole moment Q (Stone, IAEA, INDC(NDS)-0833, 2021). A site's number counts its element's sites in the structure's order."], "caution": "Some of these results are doubtful; see the notes after them.", "structure": {"cell": {"a": 4.861, "c": 6.913}, "sites": [["Y", "4i", 0, 0.5, 0.2398], ["Ru", "1a", 0, 0, 0], ["Ru", "1b", 0, 0, 0.5], ["Ru", "1c", 0.5, 0.5, 0], ["Ag", "1d", 0.5, 0.5, 0.5]], "relaxed_in": "r²SCAN", "starting_structure": "a calculated one from the Alexandria database"}, "values": {"sites": {"Y": {"Vzz_1e21_V_per_m2": 1.98, "asymmetry": 0.87}, "Ru1": {"Vzz_1e21_V_per_m2": -0.63, "asymmetry": 0.0, "Vzz_axis": "along c", "isotope": "101Ru", "quadrupole_coupling_size_MHz": 6.97, "highest_NQR_line_MHz": 2.09}, "Ru2": {"Vzz_1e21_V_per_m2": -5.32, "asymmetry": 0.0, "Vzz_axis": "along c", "isotope": "101Ru", "quadrupole_coupling_size_MHz": 59.1, "highest_NQR_line_MHz": 17.7}, "Ru3": {"Vzz_1e21_V_per_m2": 5.5, "asymmetry": 0.0, "Vzz_axis": "along c", "isotope": "101Ru", "quadrupole_coupling_size_MHz": 61.1, "highest_NQR_line_MHz": 18.3}, "Ag": {"Vzz_1e21_V_per_m2": 0.77, "asymmetry": 0.0}}}, "ground_state": {"method": "r²SCAN", "program": "dft", "energy_above_hull_meV_per_atom": 15, "magnetic_order": "none"}, "notes_on_the_results": {"notes": ["At Ru1, a coarser mesh of k-points changes the gradient by 12%.", "By Löwdin's projections, Ru1's d orbitals hold 7.53 electrons, and dxy + dx²−y² − (dxz + dyz)/2 − dz² is −0.03, with z along the axis of Vzz; Ru2's d orbitals hold 7.64 electrons, and dxy + dx²−y² − (dxz + dyz)/2 − dz² is +0.03, with z along the axis of Vzz; Ru3's d orbitals hold 7.58 electrons, and dxy + dx²−y² − (dxz + dyz)/2 − dz² is −0.04, with z along the axis of Vzz. These counts move charge from anions to cations, so they compare only between sites with like neighbours, and to about 0.03 electron. A positive imbalance makes Vzz more positive, but uneven p orbitals, which aren't counted, often outweigh it.", "At Y and Ag, a coarser mesh of k-points may change the gradient by up to a quarter, or by 0.04 × 10²¹ V/m² where it is small.", "Where the asymmetry is near 1, Vzz's sign and axis say little.", "The remaining notes are on the crystal's structure and ground state.", "Another structure of this formula, one built by analogy with a form of Tm₄Ru₃Ag, in space group P4/mmm too but with its atoms arranged differently, lies 5 meV per atom below the crystal."]}, "run_times": {"this_property": ["r²SCAN single point with electric field gradients (8 atoms, 2,304 k-points): 14 s on 16 vCPUs (AMD EPYC).", "r²SCAN single point with electric field gradients (8 atoms, 1,210 k-points): 27 s on 4 vCPUs (Intel Xeon).", "r²SCAN single point (8 atoms, 490 k-points): 18 s on 4 vCPUs (AMD EPYC).", "Together these used 6.7 vCPU-minutes."]}}